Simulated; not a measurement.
{"material": "amorphous Ge₁₉Te₈₁", "family": "selector and phase-change alloys", "design": {"base": "Te", "second": "Ge", "second_percent": 19, "third": null, "third_percent": 0, "fourth": null, "fourth_percent": 0}, "nominal_atomic_percent": {"Ge": 19.0, "Te": 81.0}, "method": "One cell of this glass, which learned potentials quenched from the melt and DFT then relaxed. One cell's values scatter about the glass's. The melts were cooled under a load, which was chosen to bring six trial glasses near their measured densities. So fast a quench leaves more disorder than a real glass has, and the composition may really crystallise or unmix. VASP then calculated the cells in r²SCAN+rVV10 at one k-point, without spin. A learned potential proposes how the ions follow a strain or a field, and directions in which it slides are pinned. That can leave one cell's modulus a fifth too high. The moduli are Voigt's averages, an upper bound. Neighbours are counted within 0.4 Å of the sum of their covalent radii but not across four-membered rings, and their means are over the atoms. The mean bond length averages each kind of bond's median. The formation energy is from the elements' crystals and molecules, with no correction. The electrons' responses are plain r²SCAN's. The spectrum is of independent electrons on a finer mesh, with the empty bands raised by HSE06's shift. Tauc's line is fitted where α is 100,000 to 400,000 per cm. The index is at 1550 nm, from that spectrum alone. The index leaves out the defects' absorption, below the Tauc gap or under 0.25 eV in r²SCAN. A nearly gapless cell's index can be a fifth from the others'.", "check_against_measurements": {"summary": "Against measurements on chalcogenide films and glasses, this method's mean error, and its root-mean-square error in a change, were: density 3% low and 4% (32 cases, and 1 with no value); Young's modulus 14% low and 20% (32 cases); index 7% high and 11% (18 cases); dielectric constant κ 4% high and 24% (8 cases, and 2 with no value); Tauc gap 22% low and 29% (27 cases). Over amorphous materials of all sorts, they were 1% high and 2% for 50 bond lengths, and 1% high and 13% for 53 coordination numbers. Between like materials the Tauc gap did no better than predicting no change. There were too few cases to judge dielectric constant κ. No formation energy or thermal conductivity was compared.", "properties": {"density": {"bar": "met", "least_change_taken_as_resolved": "10%"}, "Young's modulus": {"bar": "missed, with an error in a change of 20%, against a bar of 13% and 44% for predicting no change", "least_change_taken_as_resolved": "22%"}, "refractive index": {"bar": "missed, with an error in a change of 11%, against a bar of 3.5% and 22% for predicting no change", "least_change_taken_as_resolved": "13%"}, "mean bond length": {"bar": "missed, with an error in a change of 2.7% among films, against a bar of 2% and 22% for predicting no change", "least_change_taken_as_resolved": "4%"}, "mean coordination number": {"bar": "missed, with an error in a change of 13% (15% among films), against a bar of 10% and 69% for predicting no change", "least_change_taken_as_resolved": "17%"}}, "failed": {"Tauc gap, between like materials": "an error in a change of 29%, against a bar of 9% and 24% for predicting no change"}}, "atoms_in_the_cell": {"Ge": 19, "Te": 81}, "density_g_per_cm3": 5.431, "youngs_modulus_gpa": 15.695, "mean_coordination": 2.5, "mean_bond_length_angstrom": 2.715, "formation_energy_ev_per_atom": 0.083, "bulk_modulus_gpa": 14.379, "shear_modulus_gpa": 5.954, "failures": [], "structure_from_the_learned_potential": {"cubic_cell_side_angstrom": 15.151, "positions_angstrom": {"Ge": [[3.374, 9.924, 12.203], [2.351, 0.989, 6.977], [6.823, 4.513, 5.632], [3.611, 12.881, 2.614], [14.841, 9.689, 8.004], [15.0, 5.859, 9.779], [0.523, 9.028, 4.415], [5.816, 9.539, 2.709], [12.476, 11.097, 9.695], [1.468, 7.492, 13.347], [8.328, 6.904, 2.848], [14.512, 1.922, 4.451], [8.323, 3.096, 13.348], [12.648, 6.604, 3.606], [5.017, 8.049, 4.575], [11.58, 14.908, 5.739], [8.16, 14.643, 14.619], [13.342, 1.777, 8.595], [2.241, 2.47, 8.941]], "Te": [[14.924, 5.412, 3.893], [0.215, 14.856, 7.775], [4.211, 14.407, 7.474], [0.934, 11.583, 4.995], [11.497, 14.931, 8.314], [4.086, 9.04, 6.804], [3.804, 2.446, 0.602], [14.448, 6.088, 13.455], [13.01, 9.266, 3.904], [8.935, 7.765, 14.169], [5.247, 11.578, 1.016], [13.856, 14.723, 14.249], [14.337, 8.881, 0.81], [9.308, 14.48, 12.291], [8.535, 1.837, 0.49], [11.54, 8.771, 6.389], [6.138, 1.211, 7.696], [12.315, 10.277, 14.639], [4.517, 3.261, 9.828], [6.56, 12.518, 11.367], [9.291, 12.556, 0.579], [9.944, 10.867, 10.155], [12.035, 2.573, 12.69], [11.317, 3.334, 9.751], [12.302, 5.863, 9.494], [0.885, 12.112, 11.089], [3.322, 6.453, 14.907], [9.089, 7.666, 9.594], [1.838, 4.368, 0.797], [1.142, 12.81, 1.818], [2.139, 8.292, 2.39], [10.378, 4.686, 13.234], [5.233, 6.845, 8.199], [6.78, 10.804, 7.238], [6.828, 13.544, 3.826], [8.605, 3.718, 7.429], [0.4, 4.207, 11.782], [1.979, 1.976, 4.57], [12.941, 3.134, 6.252], [8.256, 1.621, 11.184], [4.359, 4.659, 6.51], [1.35, 9.949, 14.219], [7.461, 7.107, 5.362], [13.01, 11.414, 7.121], [2.595, 7.685, 11.008], [7.923, 14.928, 6.008], [13.917, 14.539, 4.577], [13.452, 13.083, 11.062], [4.73, 0.078, 3.106], [1.143, 1.056, 14.586], [6.695, 9.258, 9.634], [1.553, 11.473, 8.469], [11.71, 6.197, 1.226], [5.5, 14.515, 14.723], [9.95, 8.86, 2.326], [10.706, 2.061, 4.906], [10.891, 6.155, 5.454], [13.796, 8.917, 10.258], [10.386, 12.787, 4.745], [7.733, 5.131, 9.658], [11.28, 8.492, 12.833], [6.271, 4.708, 13.274], [1.163, 0.552, 10.323], [4.26, 11.42, 10.171], [12.164, 1.37, 0.228], [9.019, 12.458, 7.968], [6.335, 7.379, 1.269], [6.909, 3.237, 3.442], [9.421, 4.624, 2.317], [4.228, 2.904, 12.823], [11.35, 13.497, 2.171], [0.666, 4.218, 7.81], [5.065, 14.758, 12.03], [7.619, 10.134, 13.467], [3.709, 11.716, 4.926], [5.52, 8.446, 12.643], [2.155, 13.649, 14.501], [13.843, 3.236, 2.283], [0.479, 7.63, 6.635], [3.288, 6.19, 3.994], [8.1, 10.261, 3.904]]}}, "structure_relaxed_by_dft": {"cubic_cell_side_angstrom": 15.301, "positions_angstrom": {"Ge": [[3.437, 10.027, 12.181], [2.287, 1.079, 7.066], [6.881, 4.615, 5.666], [3.738, 12.888, 2.565], [15.153, 9.842, 8.242], [14.995, 5.999, 9.942], [0.604, 9.279, 4.639], [5.92, 9.518, 2.579], [12.704, 11.206, 9.923], [1.504, 7.501, 13.523], [8.409, 6.918, 2.888], [14.644, 1.924, 4.421], [8.521, 3.084, 13.37], [12.762, 6.719, 3.64], [5.018, 8.184, 4.503], [11.66, 15.01, 5.822], [8.111, 14.778, 14.758], [13.45, 1.977, 8.59], [2.177, 2.646, 8.979]], "Te": [[15.028, 5.441, 3.624], [0.087, 15.167, 7.887], [4.146, 14.742, 7.895], [1.088, 11.823, 5.153], [11.619, 15.216, 8.406], [4.311, 9.326, 6.727], [3.914, 2.388, 0.423], [14.552, 6.215, 13.717], [13.206, 9.391, 4.094], [8.98, 7.807, 14.125], [5.123, 11.37, 0.909], [14.034, 14.786, 14.634], [14.301, 9.047, 0.594], [9.382, 14.423, 12.486], [8.611, 1.836, 0.379], [11.817, 8.869, 6.523], [6.116, 1.374, 7.906], [12.298, 10.349, 14.49], [4.483, 3.43, 9.855], [6.656, 12.64, 11.321], [8.943, 12.715, 0.875], [10.173, 10.826, 10.274], [12.355, 2.478, 13.465], [11.269, 3.52, 9.77], [12.315, 5.948, 9.191], [0.795, 12.121, 11.402], [3.316, 6.483, 15.163], [9.407, 7.572, 9.49], [1.94, 4.326, 0.886], [1.222, 12.974, 1.959], [2.024, 8.512, 2.549], [10.638, 4.629, 13.5], [5.159, 7.025, 8.138], [7.278, 10.755, 7.306], [6.799, 13.654, 4.225], [8.736, 3.772, 7.404], [0.11, 4.3, 11.894], [1.969, 1.955, 4.583], [13.013, 3.214, 6.117], [8.683, 1.493, 11.277], [4.368, 4.791, 6.453], [1.236, 9.963, 14.396], [7.444, 7.236, 5.365], [13.247, 11.522, 7.341], [2.61, 7.646, 11.153], [7.903, 15.084, 6.305], [14.085, 14.692, 4.805], [13.604, 13.325, 11.173], [5.041, 15.229, 2.715], [1.149, 1.089, 14.902], [6.888, 9.301, 9.725], [1.632, 11.729, 8.822], [11.707, 6.482, 1.283], [5.45, 14.59, 14.602], [10.064, 8.844, 2.357], [10.829, 2.004, 4.865], [11.0, 6.302, 5.516], [14.1, 9.028, 10.494], [10.533, 12.812, 4.911], [7.946, 5.226, 9.638], [11.31, 8.444, 12.746], [6.41, 4.653, 13.215], [0.987, 0.822, 10.442], [4.579, 11.19, 9.98], [12.07, 1.009, 0.551], [9.252, 12.566, 8.238], [6.467, 7.353, 1.196], [6.97, 3.408, 3.389], [9.472, 4.597, 2.438], [4.272, 2.927, 12.851], [11.308, 13.286, 2.213], [0.562, 4.425, 7.918], [5.174, 14.908, 11.873], [7.632, 10.19, 13.543], [3.921, 12.145, 5.067], [5.535, 8.474, 12.679], [2.123, 13.819, 14.712], [13.896, 3.211, 2.226], [0.652, 7.79, 6.812], [3.198, 6.375, 4.061], [8.091, 10.385, 3.815]]}}, "run_times": ["melt and quench on a learned NEP in LAMMPS, and an anneal on PET-MAD-S 1.6, 6 runs (100 atoms): 616 to 664 s each on 4 vCPUs (Intel Xeon).", "r²SCAN+rVV10 relaxation in VASP, 6 runs (100 atoms): 676 to 3,062 s each on 16 vCPUs (AMD EPYC, Intel Xeon).", "r²SCAN response to a field in VASP, with no result, 3 runs: 84 to 164 s each on 16 vCPUs (AMD EPYC, Intel Xeon).", "r²SCAN+rVV10 elastic constants in VASP, 6 runs (100 atoms): 1,076 to 1,647 s each on 16 vCPUs (AMD EPYC, Intel Xeon).", "HSE06 levels in VASP, 4 runs (100 atoms): 221 to 251 s each on 16 vCPUs (Intel Xeon).", "r²SCAN optical spectrum in VASP, 4 runs (100 atoms): 482 to 752 s each on 16 vCPUs (AMD EPYC, Intel Xeon).", "r²SCAN response to a field in VASP (100 atoms): 3,636 s on 16 vCPUs (AMD EPYC).", "r²SCAN+rVV10 force constants in VASP (100 atoms): 693 s on 16 vCPUs (Intel Xeon)."]}